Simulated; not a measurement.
{"material": "amorphous SiO₂/largely crystalline HfO₂ with an oxide layer of 50% Ac and 50% Ce, at 3.6×10¹⁴ cations/cm²", "family": "thinner and thicker dipole layers between amorphous silica and largely crystalline hafnia", "design": {"dopant": "Ce", "codopant": "Ac", "share": 50, "cations": 4}, "added_cations_1e14_per_cm2": {"Ac": 1.81, "Ce": 1.81}, "method": "Learned potentials made this structure. NEP89 quenched the two films, and PET-MAD relaxed them, and then, with every mass set to 25 u, melted the middle of the stack at 5000 K, held it at 3200 K for 4.5 ps, cooled it to 1400 K in 9 ps and then to 100 K, and relaxed it. r²SCAN at 500 eV (PAW, Γ point, dipole correction) then relaxed it for up to 12 steps, towards 0.12 eV/Å. Atoms tagged 0 stayed where the potentials put them, and those tagged 2 moved as one body. The undoped stacks' and crystalline oxides' values were calculated beforehand in the DFT code, with the same PAW files. A threshold shift is the vacuum step of a blank, which is the same stack with a layer of HfO₂, less this stack's. The blank's layer has as many cations as this one. What HSE06 adds to the blank is taken from a blank with eight. No cell was tested for whether bonds still join the silica to the hafnia.", "check_against_measurements": "At this dose the method failed its check. With La, Al and Y, mean shifts from the blank were 0.165 V off, where predicting no shift gives 0.166, though the three came out in the measured order. From the stack with no layer, which wasn't the check's zero, they were 0.05 V off. The measured values were interpolated or scaled from other doses, and the other elements and quantities are unchecked at this one. No measured shift was compared for Ac. No measured shift was compared for Ce.", "limits": "There is no silicon channel, gate metal or fixed charge, and the layer was put at the interface by hand. The potentials have no explicit long-range electrostatics. PET-MAD's energies favour large dipoles more than r²SCAN's do, so it probably exaggerates differences between layers. The slab's free faces can set its gap. The melt's height is fixed by an assumed volume for each oxide, which the added thickness mostly repeats.", "note": "This is one small glass. Its step scatters from glass to glass by 0.6 to 1.2 V, depending on the layer, so only the mean of many is a prediction. A state's shares are as the DFT code divides it among the atoms, and another division would give other shares.", "zero_of_the_shifts": "The blank only adds HfO₂ to HfO₂, which should shift nothing, yet its vacuum step lies 0.21 ± 0.05 V from that of the stack with no layer, for an unknown cause. So the zero of these shifts is unsure by about that much, and those from the blank were mostly more negative than the measured ones.", "threshold_shift_of_all_cells_V": {"mean": -0.385, "standard_error": 0.079, "cells": 124, "mean_from_the_stack_with_no_layer": -0.179}, "r2SCAN": {"vacuum_step_hafnia_less_silica_eV": -1.281, "slab_gap_eV": 1.516, "highest_filled_state_shares": {"O": 0.95, "Si": 0.0, "Hf": 0.05, "Ce": 0.0, "Ac": 0.0}, "lowest_empty_state_shares": {"O": 0.03, "Si": 0.0, "Hf": 0.0, "Ce": 0.97, "Ac": 0.0}, "threshold_shift_V": -0.061, "largest_force_left_eV_per_angstrom": 0.099, "dopants": {"Ac": {"effective_coordination_number": 5.42, "oxygen_bond_angstrom": 2.512, "share_of_its_oxygens_on_Si": 0.5, "share_of_its_oxygens_on_Hf": 0.58}, "Ce": {"effective_coordination_number": 3.75, "oxygen_bond_angstrom": 2.129, "share_of_its_oxygens_on_Si": 0.62, "share_of_its_oxygens_on_Hf": 0.25}}, "Si_O_Si_bridges": 41, "oxygens_on_one_Si": 14, "O_O_bonds": 0}, "structure_from_the_learned_potentials": {"cell_angstrom": [10.5, 10.5, 28.0], "elements": "O O O O O Si Si O Si Si Si O Si Si O O O Si O Si Si O O Si Si Si O O O O O Si O O O O O O O O Si O O O Si O O O O O O O O Si O O O Si Si O Si Si Si O Si O Si O O O O O Hf O O O Hf O Hf O O O O O O O Hf O O O Hf Hf O O O O Hf O O O O O O Hf Hf O Hf O Hf O O Hf O O Hf Hf O O Hf O Hf O Hf O Hf O Hf O O Hf O Hf O O Hf O O O O O O O Hf Hf Ce O Ac O O O O O O Ac Ce", "tags": "10101100000011110010110100110001001100111010000101011100101101001011011021122222121211221221222121211111111222211122211221121112221212122121121111111111111", "positions_angstrom": [[0.802, 8.679, 11.587], [6.463, 9.793, 5.362], [2.069, 2.694, 10.146], [7.145, 3.904, 5.743], [6.86, 5.54, 12.707], [9.282, 0.848, 9.086], [5.062, 9.721, 6.2], [4.737, 3.018, 6.286], [2.286, 0.317, 6.28], [1.471, 7.931, 7.549], [6.609, 5.971, 8.635], [3.157, 4.156, 8.016], [4.353, 6.012, 14.64], [3.372, 5.015, 11.608], [1.21, 8.124, 9.124], [4.433, 6.271, 11.673], [5.326, 6.929, 8.261], [5.747, 4.28, 6.478], [3.164, 5.634, 15.69], [3.699, 2.698, 7.476], [0.79, 9.317, 10.111], [6.335, 2.355, 10.881], [3.79, 0.089, 5.644], [5.409, 0.298, 14.141], [8.681, 3.822, 6.311], [6.807, 9.943, 8.629], [9.836, 10.005, 9.824], [1.854, 0.038, 9.935], [4.597, 8.189, 6.09], [6.177, 4.528, 8.028], [0.676, 4.201, 8.655], [4.842, 2.339, 10.301], [8.748, 3.639, 7.931], [8.982, 10.395, 5.423], [4.289, 4.651, 13.711], [6.715, 6.152, 10.229], [1.889, 9.407, 6.991], [8.011, 6.479, 7.914], [9.745, 2.197, 9.85], [7.666, 0.802, 8.948], [2.116, 4.108, 9.281], [4.516, 2.015, 8.695], [2.295, 2.199, 14.589], [9.978, 0.842, 7.639], [9.97, 1.032, 6.023], [5.452, 10.163, 7.739], [8.366, 7.775, 5.6], [4.326, 3.742, 11.109], [2.732, 6.909, 7.296], [8.374, 9.682, 12.21], [0.962, 0.732, 5.416], [4.026, 7.541, 14.212], [3.953, 1.185, 11.06], [2.35, 1.256, 10.844], [9.45, 2.54, 5.664], [2.49, 1.681, 7.153], [1.611, 3.743, 16.783], [7.912, 9.303, 5.941], [6.86, 9.491, 11.735], [6.504, 9.407, 10.138], [9.066, 6.73, 6.655], [6.05, 6.488, 11.672], [4.341, 6.862, 6.951], [4.889, 5.607, 6.046], [2.319, 0.795, 13.831], [9.337, 5.275, 5.973], [9.71, 3.727, 9.23], [1.684, 1.039, 12.339], [0.046, 7.358, 6.985], [2.47, 5.324, 10.266], [9.283, 4.716, 10.39], [7.828, 9.237, 7.575], [9.644, 9.202, 21.098], [1.737, 8.152, 16.47], [1.744, 2.268, 18.815], [0.256, 0.452, 20.819], [6.975, 7.451, 22.189], [5.824, 2.202, 22.628], [4.384, 2.2, 21.109], [3.016, 9.193, 22.571], [0.678, 0.528, 16.968], [0.572, 5.702, 22.634], [9.505, 7.12, 16.763], [5.824, 5.705, 22.628], [5.809, 5.949, 15.396], [9.47, 2.302, 18.987], [6.976, 3.952, 22.194], [3.014, 5.696, 22.582], [3.994, 9.264, 19.055], [0.257, 3.95, 20.822], [9.641, 2.202, 21.101], [2.74, 7.658, 18.49], [2.979, 0.45, 20.623], [5.504, 3.95, 20.812], [3.015, 2.192, 22.587], [4.16, 7.725, 17.009], [9.642, 5.702, 21.097], [4.486, 3.928, 17.072], [0.572, 2.199, 22.638], [1.68, 5.814, 18.259], [4.214, 2.082, 18.84], [3.742, 0.352, 16.763], [8.331, 3.332, 13.246], [2.255, 4.203, 14.632], [0.208, 5.495, 16.88], [6.795, 7.642, 17.293], [0.014, 9.138, 17.039], [5.506, 7.448, 20.803], [4.387, 5.698, 21.108], [2.982, 7.438, 20.623], [8.263, 2.205, 22.566], [8.304, 7.232, 18.509], [6.922, 5.428, 18.482], [4.104, 5.773, 18.95], [1.724, 7.447, 22.208], [1.722, 3.947, 22.214], [8.232, 3.952, 20.609], [9.452, 3.894, 16.928], [5.401, 6.104, 17.388], [8.232, 0.456, 20.609], [6.973, 0.452, 22.192], [9.487, 5.589, 18.908], [2.732, 0.353, 18.569], [8.263, 9.202, 22.559], [2.92, 4.019, 18.446], [5.66, 1.754, 14.833], [5.145, 2.06, 16.99], [2.979, 3.939, 20.63], [0.573, 9.199, 22.635], [4.389, 9.198, 21.1], [5.647, 9.57, 15.152], [1.724, 0.448, 22.21], [9.39, 7.33, 13.497], [0.26, 7.452, 20.814], [8.12, 3.786, 18.516], [5.824, 9.202, 22.622], [8.264, 5.706, 22.561], [9.342, 8.943, 18.704], [8.234, 7.45, 20.606], [1.63, 9.992, 14.525], [6.898, 2.478, 17.654], [5.502, 0.452, 20.807], [0.271, 2.322, 17.513], [3.437, 8.982, 15.521], [6.439, 3.284, 12.879], [1.478, 9.238, 18.7], [7.426, 7.864, 14.933], [6.349, 8.007, 12.248], [2.08, 4.761, 12.645], [3.808, 0.111, 13.844], [0.485, 5.114, 14.879], [9.336, 9.438, 15.379], [6.11, 0.124, 12.684], [9.797, 5.171, 12.568], [10.194, 9.246, 13.302]]}, "structure_after_r2SCAN": {"cell_angstrom": [10.5, 10.5, 28.0], "elements": "O O O O O Si Si O Si Si Si O Si Si O O O Si O Si Si O O Si Si Si O O O O O Si O O O O O O O O Si O O O Si O O O O O O O O Si O O O Si Si O Si Si Si O Si O Si O O O O O Hf O O O Hf O Hf O O O O O O O Hf O O O Hf Hf O O O O Hf O O O O O O Hf Hf O Hf O Hf O O Hf O O Hf Hf O O Hf O Hf O Hf O Hf O Hf O O Hf O Hf O O Hf O O O O O O O Hf Hf Ce O Ac O O O O O O Ac Ce", "tags": "10101100000011110010110100110001001100111010000101011100101101001011011021122222121211221221222121211111111222211122211221121112221212122121121111111111111", "positions_angstrom": [[0.858, 8.69, 11.589], [6.463, 9.793, 5.362], [2.082, 2.645, 10.143], [7.145, 3.904, 5.743], [6.855, 5.441, 12.717], [9.29, 0.838, 9.088], [5.062, 9.721, 6.2], [4.737, 3.018, 6.286], [2.286, 0.317, 6.28], [1.471, 7.931, 7.549], [6.609, 5.971, 8.635], [3.157, 4.156, 8.016], [4.545, 5.637, 14.614], [3.407, 4.899, 11.588], [1.198, 8.105, 9.123], [4.442, 6.162, 11.684], [5.326, 6.929, 8.261], [5.747, 4.28, 6.478], [3.353, 5.266, 15.67], [3.699, 2.698, 7.476], [0.806, 9.308, 10.106], [6.387, 2.294, 10.844], [3.79, 0.089, 5.644], [5.506, 0.084, 14.055], [8.681, 3.822, 6.311], [6.807, 9.943, 8.629], [9.856, 10.005, 9.832], [1.892, 0.005, 9.884], [4.597, 8.189, 6.09], [6.177, 4.528, 8.028], [0.676, 4.201, 8.655], [4.89, 2.293, 10.273], [8.748, 3.639, 7.931], [8.982, 10.395, 5.423], [4.412, 4.327, 13.638], [6.709, 6.085, 10.226], [1.889, 9.407, 6.991], [8.011, 6.479, 7.914], [9.754, 2.189, 9.846], [7.671, 0.794, 8.959], [2.114, 4.068, 9.278], [4.516, 2.015, 8.695], [2.483, 1.881, 14.582], [9.978, 0.842, 7.639], [9.97, 1.032, 6.023], [5.452, 10.163, 7.739], [8.366, 7.775, 5.6], [4.386, 3.69, 11.027], [2.732, 6.909, 7.296], [8.436, 9.465, 12.204], [0.962, 0.732, 5.416], [4.321, 7.186, 14.211], [4.009, 1.139, 11.036], [2.404, 1.197, 10.816], [9.45, 2.54, 5.664], [2.49, 1.681, 7.153], [1.729, 3.322, 16.733], [7.912, 9.303, 5.941], [6.928, 9.357, 11.696], [6.553, 9.33, 10.108], [9.066, 6.73, 6.655], [6.056, 6.385, 11.671], [4.341, 6.862, 6.951], [4.889, 5.607, 6.046], [2.452, 0.511, 13.762], [9.337, 5.275, 5.973], [9.707, 3.72, 9.228], [1.778, 0.916, 12.318], [0.046, 7.358, 6.985], [2.467, 5.26, 10.292], [9.271, 4.698, 10.389], [7.828, 9.237, 7.575], [9.749, 8.711, 21.013], [1.923, 7.818, 16.391], [1.844, 1.844, 18.769], [0.361, -0.038, 20.734], [7.08, 6.961, 22.104], [5.929, 1.711, 22.543], [4.489, 1.71, 21.024], [3.121, 8.703, 22.486], [0.967, 0.046, 17.046], [0.676, 5.212, 22.549], [9.691, 6.718, 16.733], [5.929, 5.215, 22.543], [5.99, 5.472, 15.37], [9.594, 1.815, 18.897], [7.081, 3.462, 22.109], [3.119, 5.206, 22.497], [4.093, 8.81, 18.969], [0.362, 3.46, 20.737], [9.746, 1.712, 21.016], [2.89, 7.2, 18.409], [3.084, -0.04, 20.538], [5.609, 3.46, 20.727], [3.12, 1.702, 22.502], [4.337, 7.326, 16.932], [9.747, 5.212, 21.012], [4.598, 3.464, 17.013], [0.677, 1.709, 22.553], [1.803, 5.371, 18.201], [4.298, 1.603, 18.769], [3.85, -0.11, 16.701], [8.363, 3.193, 13.302], [2.388, 3.881, 14.618], [0.298, 5.024, 16.889], [6.931, 7.214, 17.25], [0.149, 8.684, 17.043], [5.61, 6.958, 20.718], [4.492, 5.208, 21.023], [3.086, 6.948, 20.538], [8.368, 1.715, 22.481], [8.44, 6.773, 18.434], [7.08, 4.956, 18.37], [4.236, 5.313, 18.869], [1.829, 6.957, 22.122], [1.827, 3.456, 22.129], [8.337, 3.461, 20.524], [9.56, 3.4, 16.85], [5.547, 5.674, 17.336], [8.336, -0.034, 20.524], [7.078, -0.038, 22.107], [9.615, 5.102, 18.82], [2.782, -0.116, 18.498], [8.368, 8.712, 22.474], [3.045, 3.565, 18.373], [5.697, 1.528, 14.774], [5.248, 1.606, 16.94], [3.084, 3.449, 20.545], [0.678, 8.709, 22.55], [4.494, 8.708, 21.015], [5.82, 9.363, 15.052], [1.829, -0.042, 22.125], [9.5, 7.119, 13.51], [0.365, 6.962, 20.728], [8.238, 3.288, 18.427], [5.929, 8.711, 22.536], [8.369, 5.215, 22.476], [9.449, 8.496, 18.679], [8.339, 6.959, 20.521], [1.735, 9.722, 14.439], [7.004, 1.989, 17.597], [5.607, -0.038, 20.722], [0.415, 1.855, 17.446], [3.601, 8.627, 15.494], [6.498, 3.152, 12.851], [1.575, 8.701, 18.706], [7.46, 7.538, 14.854], [6.352, 7.908, 12.211], [2.177, 4.561, 12.658], [3.926, -0.199, 13.728], [0.616, 4.758, 14.879], [9.46, 9.146, 15.432], [6.211, 0.041, 12.596], [9.949, 4.98, 12.576], [10.254, 9.068, 13.349]]}, "run_times": ["melt and quench of 2 cells with the learned potential PET-MAD, 64 runs (155 atoms): 1,849 to 4,348 s each on 4 vCPUs (AMD EPYC, Intel Xeon).", "r²SCAN relaxation, 128 runs (155 atoms): 403 to 8,822 s each on 16 vCPUs (AMD EPYC, Intel Xeon).", "HSE06 single point, 4 runs (155 atoms): 722 to 1,228 s each on 16 vCPUs (AMD EPYC, Intel Xeon)."]}